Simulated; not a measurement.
{"formula": "NaTaS6", "space_group": "Cc", "property": "relaxed structure and formation energy", "method": {"name": "r²SCAN", "program": "dft", "known_error": "On compounds other than oxides and halides in our tests, it missed measured formation enthalpies by 0.06 eV per atom and volumes by 1.6% on average. Its competing phases and elements may have used any of our builds. Put on one zero, their energies agreed within 0.13 meV per atom in nine of ten, but about one magnetic run in fifty ended in another state."}, "notes": ["A learned potential took the relaxation's first steps, and DFT finished it. No distortion of lower symmetry was looked for, except any that an order of spins or orbitals brings, so the crystal may be unstable against one.", "The values with spin–orbit coupling rest on a further run, with no atom moved. All the others leave it out.", "The hull is built from a list of measured and predicted phases of these elements, in the same method. Most of those were relaxed by a learned potential and then loosely by DFT, which in a few left the potential's cell as it was.", "In our tests the cohesive energies of 22 transition metals missed by 0.4 eV per atom on average, and a compound carries its elements' errors in proportion.", "A label such as S1 counts that element's sites, in the structure's order.", "The formation energy is relative to bcc Na, bcc Ta and orthorhombic S₈.", "Our list of phases has no other structure of this formula, so none was compared.", "The gap in r²SCAN is typically 20 to 30% too narrow, by our tests."], "values": {"formation_energy_eV_per_atom": -0.759, "energy_above_hull_meV_per_atom": 10, "cohesive_energy_eV_per_atom": 4.1, "band_gap_eV": 2.12, "gap_is_direct": false, "least_direct_gap_eV": 2.2, "density_g_per_cm3": 3.81, "volume_Å3_per_atom": 21.6, "magnetic_order": "none", "formation_energy_with_spin_orbit_eV_per_atom": -0.756, "band_gap_with_spin_orbit_eV": 2.09, "least_direct_gap_with_spin_orbit_eV": 2.16, "dimensions_of_bonding": 3, "is_polar": true, "nearest_neighbours_Å": {"S–S": 2.06, "Ta–S": 2.5, "Na–S": 2.93}, "neighbours": {"Na": "9 S at 2.93 to 3.49 Å [2 more S at 4.10 to 4.17 Å]", "Ta": "9 S at 2.50 to 2.73 Å", "S1, S2 and S3": "1 S at 2.06 to 2.07 Å, 2 Ta at 2.51 to 2.73 Å and 1 Na at 3.02 to 3.19 Å", "S4 and S5": "1 S at 2.06 to 2.07 Å, 1 Ta at 2.50 to 2.55 Å (S–S–Ta 65 to 71°) and 2 Na at 2.93 to 3.22 Å", "S6": "1 S at 2.07 Å, 1 Ta at 2.52 Å (S–S–Ta 66°) and 2 Na at 3.08 and 3.49 Å"}, "shortest_distances_of_other_pairs_Å": {"Ta–Ta": 3.61}, "lowest_mixture_of_other_formulas": [{"formula": "NaTaS3", "space_group": "R-3", "share_of_atoms": 0.625, "formation_energy_eV_per_atom": -1.23, "structure_is_from": "our own calculations"}, {"formula": "S", "share_of_atoms": 0.375}], "energy_above_that_mixture_meV_per_atom": 10}, "structure": {"cell": {"a": 7.593, "b": 12.772, "c": 7.19, "beta": 97.61}, "sites": [["Na", "4a", 0, 0.1679, 0], ["Ta", "4a", 0.0108, 0.4858, 0.2502], ["S", "4a", 0.1074, 0.3625, 0.5162], ["S", "4a", 0.1588, 0.39, 0.0064], ["S", "4a", 0.2612, 0.0253, 0.4677], ["S", "4a", 0.314, 0.14, 0.28], ["S", "4a", 0.3348, 0.4707, 0.1974], ["S", "4a", 0.404, 0.1945, 0.8235]], "relaxed_in": "r²SCAN", "before_relaxation": {"source": "a guess, made by putting other elements into another crystal's structure, and relaxing or resizing it with learned potentials", "space_group": "Cc", "cell": {"a": 7.574, "b": 12.854, "c": 7.127, "beta": 97.38}, "sites": [["Na", "4a", 0, 0.1705, 0], ["Ta", "4a", 0.0054, 0.4866, 0.2545], ["S", "4a", 0.1036, 0.3642, 0.5192], ["S", "4a", 0.154, 0.3905, 0.0098], ["S", "4a", 0.2563, 0.0247, 0.4743], ["S", "4a", 0.3086, 0.1404, 0.2867], ["S", "4a", 0.3311, 0.472, 0.2002], ["S", "4a", 0.3998, 0.1945, 0.8255]]}}, "notes_on_the_results": {"notes": ["Through its 9 S, Na shares edges with 6 Ta, and corners with 6 Na. Through its 9 S, Ta shares faces with 2 Ta, and edges with 6 Na.", "The relaxed crystal is itself among the listed phases, one built by analogy with a form of NaNbS₆.", "No moments survive from a start with parallel spins.", "The band gap is indirect, from a point near k = (0.53, 0, 0) to a point near k = (0.2, 0, 0.29). The least direct gap lies at a point near k = (0.49, 0.1, 0.1). Here k is in the reciprocal axes of the conventional cell."]}, "run_times": {"relaxation_and_ground_state": ["The learned potential PET-MAD, first guess at the structure, which DFT may not use (16 atoms): 14 s on 4 vCPUs (AMD EPYC).", "r²SCAN single point, 2 runs (16 atoms): 10 s (16 k-points) and 28 s (30 k-points, spin-polarised) on 4 vCPUs (Intel Xeon).", "r²SCAN single point (16 atoms, 120 k-points): 15 s on 16 vCPUs (Intel Xeon).", "r²SCAN relaxation (16 atoms, 30 k-points, 6 steps): 11 s on 16 vCPUs (Intel Xeon).", "r²SCAN single point with band energies, 2 runs (16 atoms, 30 k-points): 12 s (bands at 77 k-points) and 12 s (bands at 47 k-points) on 16 vCPUs (Intel Xeon).", "r²SCAN single point with band energies, 2 runs (16 atoms, 30 k-points): 17 s (bands at 17 k-points) and 25 s (bands at 27 k-points) on 4 vCPUs (Intel Xeon).", "r²SCAN+SOC single point with band energies (16 atoms, 16 k-points, bands at 14 k-points): 15 s on 16 vCPUs (Intel Xeon).", "Together these used 24 vCPU-minutes."]}}